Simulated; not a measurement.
{"formula": "BaLaCu2As2", "space_group": "P-3m1", "property": "optical response and colour of a metal", "method": {"name": "r²SCAN", "program": "dft", "known_error": "In our tests on 21 metals, its reflectance near 633 nm missed the measured one by 4 percentage points in the median, but by 19 to 28 in copper, TiN and AuAl₂, and in an earlier test by 38 in VN."}, "notes": ["The spectrum is that of independent particles, without local fields or spin–orbit coupling. The free electrons' damping isn't calculated, but taken as 0.1 eV. The transitions between bands are smeared by 0.1 eV, and their lifetimes, which would smooth peaks and dips, are left out.", "A reflectance is a flat surface's at normal incidence, and the colour is that of its mirror reflection in daylight. They and ε are means over polarisations. The film is free-standing and has that mean ε, and the sunlight is AM1.5G. The sphere is far smaller than the wavelength, and a value for a range is a mean over photon energy.", "r²SCAN puts the filled d bands of Cu too high, so any transitions from them begin too low, in a true metal by some tenths of an eV. r²SCAN misplaces the f levels of La, so the transitions from or to them are unreliable.", "The lowest plasmon is taken as the first energy at which ε₁ rises through zero with an ε₂ under 2, or under 5 if that zero is sharp. The strongest peak of energy loss can lie far higher. Over 8 eV ε₁ often grazes zero, so the plasmon can be many eV wide, and another zero could have counted. Its energy hasn't been tested against measurement."], "structure": {"cell": {"a": 4.224, "c": 9.02}, "sites": [["Ba", "1a", 0, 0, 0], ["La", "1b", 0, 0, 0.5], ["Cu", "2d", "1/3", "2/3", 0.2775], ["As", "2d", "1/3", "2/3", 0.7351]], "relaxed_in": "r²SCAN", "starting_structure": "a calculated one from the Alexandria database"}, "values": {"unscreened_plasma_energy_of_free_electrons_eV": 2.34, "least_unscreened_plasma_energy_over_polarisations_eV": 0.71, "polarisation_of_plasmon_and_onset": "across c", "lowest_plasmon_eV": 12.38, "interband_onset_eV": null, "reflectance_percent": {"450 nm": 38, "550 nm": 43, "633 nm": 48, "650 nm": 47}, "permittivity_at_633_nm": {"ε1": 12, "ε2": 19}, "interband_ε2": {"0.5 eV": 13, "0.75 eV": 4.3, "1 eV": 1.4, "1.25 eV": 1.6, "1.5 eV": 6.7, "2 eV": 19, "3 eV": 9.1, "5 eV": 8.2}, "colour_CIELAB": {"L*": 72, "a*": 2, "b*": 7, "C*": 8}, "sunlight_absorbed_by_an_opaque_piece_percent": 61, "daylight_through_a_10_nm_film_percent": 30, "width_of_hyperbolic_range_eV": 0.0, "absorption_of_a_small_sphere_in_water_um2_per_um3": {"400 to 700 nm": 14, "700 to 1350 nm": 2.0}, "mean_interband_ε2_from_800_to_2500_nm": 4.0}, "ground_state": {"method": "r²SCAN", "program": "dft", "energy_above_hull_meV_per_atom": 82, "magnetic_order": "none"}, "notes_on_the_results": {"notes": ["The free electrons' plasma energy is 2.34 eV (2.8 across c and 0.7 along c). The plasmon is given for light polarised across c, where the crystal conducts best. That polarisation's ε₁ first rises through zero at 0.81 eV, but with an ε₂ of 6.1 that is too damped to count as a plasmon. The lowest zero that is sharp, or has little loss, is the plasmon at 12.38 eV.", "Up to 8 eV, the mean ε₂ of the transitions between bands has local peaks of 20 at 0.4 eV, 19 at 2.0 eV and 6.4 at 7.1 eV. For light polarised across c, the ε₂ of the transitions between bands is already over 1 at 0.3 eV, the lowest energy that is looked at, so no onset is given. A clear window, in which it stays under 1 just above the plasmon, is looked for only where the plasmon lies under 5 eV.", "At 633 nm, depending on the polarisation, it reflects 51% across c and 41% along c, a contrast of 10 points.", "Between 0.5 and 5 eV, a small sphere of it in water absorbs with its most prominent peak at 0.78 eV, where its cross-section for each volume is 7.6 μm² per μm³ and ε is −1.0 + 6.8i for the polarisation that absorbs most. By 5 eV that cross-section has risen further, to 46. The sphere's plasmon needs ε₁ near −3.5 and a small ε₂.", "From 6.53 eV to 7.09 eV, ε₁ is negative for one polarisation and positive for another, and that is the widest of several such stretches. But to count as hyperbolic it has to be larger in size than ε₂ in both, and no such range is 0.05 eV wide. Within that stretch it comes nearest at 6.69 eV, where ε is −0.64 + 4.8i across c and 0.70 + 5.2i along c."]}, "run_times": {"this_property": ["r²SCAN single point with independent-particle optics (6 atoms, 500 k-points, 103 bands, k·p interpolation between the k-points): 50 s on 4 vCPUs (AMD EPYC)."]}}